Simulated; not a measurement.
{"formula": "CaIrP", "space_group": "P2_13", "property": "optical response and colour of a metal", "method": {"name": "r²SCAN", "program": "dft", "known_error": "In our tests on 21 metals, its reflectance near 633 nm missed the measured one by 4 percentage points in the median, but by 19 to 28 in copper, TiN and AuAl₂, and in an earlier test by 38 in VN."}, "notes": ["The spectrum is that of independent particles, without local fields or spin–orbit coupling. The free electrons' damping isn't calculated, but taken as 0.1 eV. The transitions between bands are smeared by 0.1 eV, and their lifetimes, which would smooth peaks and dips, are left out.", "A reflectance is a flat surface's at normal incidence, and the colour is that of its mirror reflection in daylight. They and ε are means over polarisations. The film is free-standing and has that mean ε, and the sunlight is AM1.5G. The sphere is far smaller than the wavelength, and a value for a range is a mean over photon energy. The dip is the lowest clear local minimum from 390 to 750 nm, and its place is only rough.", "The lowest plasmon is taken as the first energy at which ε₁ rises through zero with an ε₂ under 2, or under 5 if that zero is sharp. The strongest peak of energy loss can lie far higher. Over 8 eV ε₁ often grazes zero, so the plasmon can be many eV wide, and another zero could have counted. Its energy hasn't been tested against measurement."], "structure": {"cell": {"a": 6.184}, "sites": [["Ca", "4a", 0.111, 0.111, 0.111], ["Ir", "4a", 0.4166, 0.4166, 0.4166], ["P", "4a", 0.8307, 0.8307, 0.8307]], "relaxed_in": "r²SCAN", "starting_structure": "a calculated one from the Alexandria database"}, "values": {"unscreened_plasma_energy_of_free_electrons_eV": 2.67, "lowest_plasmon_eV": 16.16, "interband_onset_eV": null, "reflectance_percent": {"450 nm": 51, "550 nm": 54, "633 nm": 46, "650 nm": 46}, "permittivity_at_633_nm": {"ε1": 7.3, "ε2": 17}, "dip_in_reflectance": {"wavelength_nm": 700, "reflectance_percent": 44}, "interband_ε2": {"0.5 eV": 22, "0.75 eV": 23, "1 eV": 28, "1.25 eV": 29, "1.5 eV": 18, "2 eV": 17, "3 eV": 12, "5 eV": 5.1}, "colour_CIELAB": {"L*": 77, "a*": -6, "b*": 0, "C*": 6}, "sunlight_absorbed_by_an_opaque_piece_percent": 49, "daylight_through_a_10_nm_film_percent": 22, "absorption_of_a_small_sphere_in_water_um2_per_um3": {"400 to 700 nm": 15, "700 to 1350 nm": 5.9}, "mean_interband_ε2_from_800_to_2500_nm": 24}, "ground_state": {"method": "r²SCAN", "program": "dft", "energy_above_hull_meV_per_atom": 0, "magnetic_order": "none"}, "notes_on_the_results": {"notes": ["The mean ε₁ first rises through zero at 0.48 eV, but with an ε₂ of 29 that is too damped to count as a plasmon. The lowest zero that is sharp, or has little loss, is the plasmon at 16.16 eV.", "Up to 8 eV, the mean ε₂ of the transitions between bands has local peaks of 29 at 1.2 eV, 23 at 2.2 eV and 6.1 at 6.6 eV. It is already over 1 at 0.3 eV, the lowest energy that is looked at, so no onset is given. A clear window, in which it stays under 1 just above the plasmon, is looked for only where the plasmon lies under 5 eV.", "The absorption of a small sphere of it in water has no strong, clear peak between 0.5 and 5 eV, but rises to 61 μm² per μm³ by 5 eV. The sphere's plasmon needs ε₁ near −3.5 and a small ε₂."]}, "run_times": {"this_property": ["r²SCAN single point with independent-particle optics (12 atoms, 250 k-points, 174 bands, k·p interpolation between the k-points): 66 s on 4 vCPUs (AMD EPYC)."]}}